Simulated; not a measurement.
{"formula": "TmZn", "space_group": "Pm-3m", "property": "the elastic constants, and the bulk, shear and Young's moduli", "method": {"name": "small strains, starting from the crystal as relaxed in r²SCAN+D3", "program": "our DFT code", "run_in": "r²SCAN+D3", "as_run": ["Our DFT code strained the relaxed crystal, in r²SCAN+D3."], "in_general": "The cell is strained slightly along each independent direction, its atoms are relaxed, and the elastic constants are read from the stresses, in the ground state's own method and magnetic order. The moduli are Hill's means for a dense polycrystal at 0 K. They say how a perfect crystal gives at first, and nothing of when it yields or breaks. Our DFT code, VASP or ABINIT gives the forces and stresses, and our own scripts fit the constants to them. Outside our DFT code they also relax the atoms, and they correct VASP's stress for its cutoff.", "caveats": ["Our PAW files hold the 4f electrons of Tm in the core, as those of a trivalent ion, so its 4f moments and levels are left out unless a method treats that shell by name."]}, "notes": ["Our DFT code strained the relaxed crystal, in r²SCAN+D3."], "structure": {"cell": {"a": 3.466}, "sites": [["Tm", "1a", 0, 0, 0], ["Zn", "1b", 0.5, 0.5, 0.5]], "relaxed_in": "r²SCAN+D3", "starting_structure": "a measured one from the Crystallography Open Database"}, "values": {"bulk_modulus_in_GPa": 76, "shear_modulus_in_GPa": 43, "Young's_modulus_in_GPa": 109}, "notes_on_the_results": {"notes": ["Elastic constants in GPa (atoms relaxed under strains of about 2%): C₁₁ = 112, C₁₂ = 57.7, C₄₄ = 59.4.", "A polycrystal, by Hill's mean: bulk modulus 75.7 GPa, shear modulus 43.2 GPa, Young's modulus 109 GPa, Poisson's ratio 0.26."]}, "run_times": {"this_calculation": ["Our DFT code, r²SCAN+D3 relaxation in a fixed cell for the elastic constants, 2 runs (2 atoms, 24×24×24 k-mesh, 1 step): 10 to 12 s each on 16 vCPUs (AMD EPYC)."]}}